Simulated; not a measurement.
{"formula": "Ag8Au2Zn3", "space_group": "P-1", "property": "relaxed structure and formation energy", "method": {"name": "r²SCAN", "program": "dft", "known_error": "On alloys and other crystals with few anions or none in our tests, it missed measured formation enthalpies by 0.05 eV per atom and volumes by 1.5% on average. Its competing phases and elements may have used any of our builds. Put on one zero, their energies agreed within 0.13 meV per atom in nine of ten, but about one magnetic run in fifty ended in another state."}, "notes": ["A learned potential took the relaxation's first steps, and DFT finished it. No distortion of lower symmetry was looked for, except any that an order of spins or orbitals brings, so the crystal may be unstable against one.", "The values with spin–orbit coupling rest on a further run, with no atom moved. All the others leave it out.", "The hull is built from a list of measured and predicted phases of these elements, in the same method. Most of those were relaxed by a learned potential and then loosely by DFT, which in a few left the potential's cell as it was.", "In our tests the cohesive energies of 22 transition metals missed by 0.4 eV per atom on average, and a compound carries its elements' errors in proportion.", "The states at the Fermi level are averaged over about 0.1 eV.", "A label such as Ag1 counts that element's sites, in the structure's order.", "The formation energy is relative to fcc Ag, fcc Au and hcp Zn.", "Our list of phases has no other structure of this formula, so none was compared."], "values": {"formation_energy_eV_per_atom": 0.008, "energy_above_hull_meV_per_atom": 95, "cohesive_energy_eV_per_atom": 2.62, "band_gap_eV": 0.0, "states_at_fermi_level_per_eV_per_atom": 0.28, "unenhanced_sommerfeld_coefficient_mJ_per_K2_per_mol_of_atoms": 0.65, "density_g_per_cm3": 10.65, "volume_Å3_per_atom": 17.42, "magnetic_order": "none", "formation_energy_with_spin_orbit_eV_per_atom": 0.007, "band_gap_with_spin_orbit_eV": 0.0, "states_at_fermi_level_with_spin_orbit_per_eV_per_atom": 0.28, "dimensions_of_bonding": 3, "is_polar": false, "nearest_neighbours_Å": {"Ag–Zn": 2.73, "Ag–Au": 2.77}, "neighbours": {"Ag1": "4 Zn at 2.76 to 2.85 Å, 6 Ag at 2.80 to 2.92 Å and 2 Au at 2.82 and 2.96 Å [cuboctahedron]", "Ag2": "2 Au at 2.77 and 2.83 Å, 3 Zn (1 at 2.79, 1 at 2.82 and 1 at 2.86 Å) and 5 Ag at 2.82 to 2.89 Å", "Ag3": "4 Zn at 2.73 to 2.88 Å, 5 Ag at 2.79 to 3.03 Å and 2 Au at 2.83 Å", "Ag4": "2 Zn at 2.73 and 2.85 Å, 6 Ag at 2.82 to 3.03 Å and 3 Au (1 at 2.83, 1 at 2.84 and 1 at 2.94 Å)", "Au": "9 Ag at 2.77 to 2.96 Å, 1 Zn at 2.85 Å and 1 Au at 2.89 Å", "Zn1": "8 Ag at 2.73 to 2.87 Å, 2 Au at 2.85 Å and 2 Zn at 2.92 Å [cuboctahedron]", "Zn2": "9 Ag at 2.73 to 2.88 Å and 2 Zn at 2.75 and 2.92 Å"}, "lowest_mixture_of_other_formulas": [{"formula": "Ag", "share_of_atoms": 0.462}, {"formula": "AgAuZn2", "space_group": "Fm-3m", "share_of_atoms": 0.308, "formation_energy_eV_per_atom": -0.158, "structure_is_from": "the Materials Project"}, {"formula": "AgAuZn", "space_group": "P6_3/mmc", "share_of_atoms": 0.231, "formation_energy_eV_per_atom": -0.169, "structure_is_by_analogy": true}], "energy_above_that_mixture_meV_per_atom": 95}, "structure": {"cell": {"a": 4.853, "b": 7.415, "c": 7.504, "alpha": 61.32, "beta": 78.46, "gamma": 73.48}, "sites": [["Ag", "2i", 0.0027, 0.5784, 0.1364], ["Ag", "2i", 0.0016, 0.859, 0.7157], ["Ag", "2i", 0.4933, 0.127, 0.7899], ["Ag", "2i", 0.4982, 0.5851, 0.6448], ["Au", "2i", 0.0082, 0.7184, 0.4243], ["Zn", "1a", 0, 0, 0], ["Zn", "2i", 0.4937, 0.2933, 0.0663]], "relaxed_in": "r²SCAN", "before_relaxation": {"source": "a calculated one from the Alexandria database", "space_group": "P-1", "cell": {"a": 4.876, "b": 7.453, "c": 7.59, "alpha": 62.06, "beta": 79.36, "gamma": 74.66}, "sites": [["Ag", "2i", 0.0013, 0.5793, 0.1359], ["Ag", "2i", 0.0043, 0.8601, 0.7151], ["Ag", "2i", 0.4936, 0.1274, 0.7891], ["Ag", "2i", 0.4999, 0.5848, 0.6449], ["Au", "2i", 0.0101, 0.7162, 0.4258], ["Zn", "1a", 0, 0, 0], ["Zn", "2i", 0.4961, 0.2924, 0.0663]]}}, "notes_on_the_results": {"notes": ["No lower state came from starting with parallel spins."]}, "run_times": {"relaxation_and_ground_state": ["The learned potential PET-MAD, first guess at the structure, which DFT may not use (13 atoms): 13 s on 4 vCPUs (Intel Xeon).", "r²SCAN single point (13 atoms, 45 k-points, spin-polarised): 26 s on 4 vCPUs (Intel Xeon).", "r²SCAN single point, 4 runs (13 atoms): from 14 s (160 k-points, light settings) to 42 s (420 k-points) on 16 vCPUs (Intel Xeon), summing to 1.7 min.", "r²SCAN relaxation, 2 runs (13 atoms): 34 s (420 k-points, 6 steps) and 50 s (200 k-points, 5 steps) on 16 vCPUs.", "r²SCAN single point with band energies (13 atoms, 200 k-points, bands at 538 k-points): 62 s on 16 vCPUs (Intel Xeon).", "r²SCAN single point with density of states (13 atoms, 96 k-points, 768-point k-mesh for the density of states): 20 s on 16 vCPUs (Intel Xeon).", "r²SCAN+SOC single point with density of states (13 atoms, 96 k-points, 768-point k-mesh for the density of states): 2.3 min on 16 vCPUs (Intel Xeon).", "Together these used 1.8 vCPU-hours."]}}